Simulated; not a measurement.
{"formula": "Cs2YP2S7", "space_group": "C2", "property": "electric field gradients and quadrupole couplings", "method": {"name": "r²SCAN+rVV10", "program": "dft", "known_error": "In our tests on 74 crystals, 83 quadrupole couplings of various elements lay typically 10% from the measured ones, and within 25% four times in five, though small ones can be far off."}, "notes": ["The gradients are for atoms at rest. Vzz is the tensor's principal value of largest size. A coupling is the size of eQVzz/h, for the isotope's tabulated quadrupole moment Q (Stone, IAEA, INDC(NDS)-0833, 2021). A site's number counts its element's sites in the structure's order.", "The remaining notes are on the crystal's structure and ground state.", "The gap in r²SCAN+rVV10 is typically 20 to 30% too narrow, by our tests."], "caution": "Some of these results are doubtful; see the notes after them.", "structure": {"cell": {"a": 20.609, "b": 6.859, "c": 9.673, "beta": 110.07}, "sites": [["Cs", "4c", 0.0285, 0, 0.2645], ["Cs", "4c", 0.206, 0.4941, 0.3489], ["Y", "4c", 0.1554, 0.5184, 0.8428], ["P", "4c", 0.0508, 0.5004, 0.4836], ["P", "4c", 0.1644, 0.979, 0.0452], ["S", "4c", 0.0268, 0.498, 0.2657], ["S", "4c", 0.101, 0.7436, 0.5906], ["S", "4c", 0.1027, 0.2653, 0.5979], ["S", "4c", 0.1004, 0.7451, 0.0184], ["S", "4c", 0.1079, 0.2294, -0.0026], ["S", "4c", 0.2235, 0.9224, 0.917], ["S", "4c", 0.2325, 0.9921, 0.2573]], "relaxed_in": "r²SCAN+rVV10", "starting_structure": "a guess, made by putting other elements into another crystal's structure, and relaxing or resizing it with learned potentials"}, "values": {"sites": {"Cs1": {"Vzz_1e21_V_per_m2": 8.22, "asymmetry": 0.82, "isotope": "133Cs", "quadrupole_coupling_size_MHz": 0.682, "highest_NQR_line_MHz": 0.136}, "Cs2": {"Vzz_1e21_V_per_m2": 1.69, "asymmetry": 0.94, "isotope": "133Cs", "quadrupole_coupling_size_MHz": 0.14, "highest_NQR_line_MHz": 0.027}, "Y": {"Vzz_1e21_V_per_m2": -5.58, "asymmetry": 0.35}, "P1": {"Vzz_1e21_V_per_m2": 1.51, "asymmetry": 0.85}, "P2": {"Vzz_1e21_V_per_m2": -0.98, "asymmetry": 0.69}, "S1": {"Vzz_1e21_V_per_m2": 18.2, "asymmetry": 0.25, "Vzz_axis": "towards a neighbouring P", "isotope": "33S", "quadrupole_coupling_size_MHz": 30.5, "highest_NQR_line_MHz": 15.4}, "S2": {"Vzz_1e21_V_per_m2": 17.4, "asymmetry": 0.12, "Vzz_axis": "towards a neighbouring P", "isotope": "33S", "quadrupole_coupling_size_MHz": 29.2, "highest_NQR_line_MHz": 14.6}, "S3": {"Vzz_1e21_V_per_m2": 17.4, "asymmetry": 0.16, "Vzz_axis": "towards a neighbouring P", "isotope": "33S", "quadrupole_coupling_size_MHz": 29.2, "highest_NQR_line_MHz": 14.7}, "S4": {"Vzz_1e21_V_per_m2": 18.2, "asymmetry": 0.14, "Vzz_axis": "towards a neighbouring P", "isotope": "33S", "quadrupole_coupling_size_MHz": 30.5, "highest_NQR_line_MHz": 15.3}, "S5": {"Vzz_1e21_V_per_m2": 19.0, "asymmetry": 0.27, "Vzz_axis": "towards a neighbouring P", "isotope": "33S", "quadrupole_coupling_size_MHz": 31.8, "highest_NQR_line_MHz": 16.1}, "S6": {"Vzz_1e21_V_per_m2": 16.8, "asymmetry": 0.26, "Vzz_axis": "towards a neighbouring P", "isotope": "33S", "quadrupole_coupling_size_MHz": 28.1, "highest_NQR_line_MHz": 14.2}, "S7": {"Vzz_1e21_V_per_m2": 17.4, "asymmetry": 0.3, "Vzz_axis": "towards a neighbouring P", "isotope": "33S", "quadrupole_coupling_size_MHz": 29.2, "highest_NQR_line_MHz": 14.8}}}, "ground_state": {"method": "r²SCAN+rVV10", "program": "dft", "energy_above_hull_meV_per_atom": 0, "magnetic_order": "none"}, "notes_on_the_results": {"notes": ["By Löwdin's projections, S1's p orbital along the axis of Vzz holds 1.18 electrons, and the two across it 1.69 each on average; S4's p orbital along the axis of Vzz holds 1.18 electrons, and the two across it 1.69 each on average; S5's p orbital along the axis of Vzz holds 1.18 electrons, and the two across it 1.71 each on average. These counts move charge from anions to cations, so they compare only between sites with like neighbours, and to about 0.03 electron. In our tests such counts followed large changes of a gradient, but not always those of about 10%.", "Where the asymmetry is near 1, Vzz's sign and axis say little."]}, "run_times": {"this_property": ["r²SCAN+rVV10 single point with electric field gradients (24 atoms, 64 k-points): 29 s on 16 vCPUs (Intel Xeon).", "r²SCAN+rVV10 single point (24 atoms, 64 k-points): 48 s on 16 vCPUs (Intel Xeon).", "Together these used 21 vCPU-minutes."]}}